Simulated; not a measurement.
{"material": "amorphous Mo₄₄B₄₀Co₁₀W₆", "nominal_atomic_percent": {"B": 40.0, "Co": 10.0, "Mo": 44.0, "W": 6.0}, "how_its_cells_were_made": "The learned potential PET-OMat-S 1.0 cooled 6 melts of about 100 atoms (starting temperature 3500 to 3800 K) at 96 to 100 K/ps, with its pressure corrected to DFT's, to 45% of their starting temperature, and then to 300 K in a few ps. VASP, in r²SCAN at one k-point, with collinear spin from a ferromagnetic start, then relaxed each glass's atoms and volume at 0 K. So fast a quench leaves more disorder than a real glass has, and the composition may really crystallise or unmix.", "cell": "Number 4 of 6. One cell's values scatter about the glass's.", "atoms_in_the_cell": {"B": 40, "Co": 10, "Mo": 44, "W": 6}, "structure": {"method": "A learned potential's quench, relaxed in r²SCAN by VASP.", "cubic_cell_side_angstrom": 10.425, "positions_angstrom": {"B": [[3.83, 5.05, 4.41], [4.62, 6.73, 0.98], [6.39, 7.2, 1.38], [2.7, 9.22, 7.58], [5.58, 0.77, 4.7], [6.57, 6.4, 4.5], [7.95, 1.2, 2.24], [6.46, 9.1, 0.19], [3.34, 0.26, 0.15], [1.41, 1.94, 5.77], [9.05, 3.93, 10.2], [7.36, 8.63, 1.85], [3.73, 7.36, 10.07], [4.35, 3.92, 1.63], [4.1, 7.71, 2.85], [6.12, 9.56, 4.58], [4.05, 0.74, 1.83], [0.98, 3.51, 1.6], [5.13, 3.33, 0.29], [9.16, 7.13, 6.87], [7.93, 4.51, 3.22], [0.76, 1.87, 1.21], [3.23, 6.41, 3.4], [0.24, 9.93, 3.69], [1.15, 10.03, 8.0], [9.09, 7.89, 8.4], [5.91, 2.11, 5.75], [3.75, 5.38, 6.19], [2.71, 8.27, 6.03], [0.2, 7.46, 10.03], [0.48, 6.63, 2.96], [5.75, 7.77, 7.54], [8.51, 3.41, 4.57], [6.76, 4.48, 7.17], [4.53, 2.77, 9.24], [2.86, 3.31, 8.84], [2.1, 2.82, 7.23], [0.02, 5.94, 6.44], [8.3, 0.74, 7.81], [1.52, 6.34, 9.57]], "Co": [[5.73, 7.27, 9.83], [6.09, 0.34, 2.55], [7.99, 10.17, 0.84], [9.91, 0.62, 2.04], [5.69, 5.95, 6.49], [7.26, 1.84, 4.14], [2.54, 3.73, 5.26], [6.1, 8.11, 3.26], [7.26, 0.22, 5.97], [1.09, 0.8, 10.04]], "Mo": [[7.51, 5.22, 0.73], [7.94, 2.7, 6.72], [4.42, 2.48, 3.4], [3.0, 2.43, 0.69], [3.68, 1.58, 5.72], [2.04, 8.84, 9.8], [5.31, 5.57, 2.74], [5.58, 1.04, 0.05], [1.97, 8.34, 3.65], [1.56, 10.16, 5.75], [0.7, 3.3, 9.71], [9.71, 1.41, 4.73], [0.03, 1.52, 7.65], [8.33, 7.58, 0.08], [3.62, 7.09, 7.85], [4.46, 9.01, 1.18], [8.49, 1.71, 9.8], [2.23, 7.08, 1.35], [6.55, 3.07, 1.9], [9.82, 9.66, 9.46], [5.95, 1.3, 7.91], [1.89, 6.21, 5.22], [1.52, 1.98, 3.43], [3.02, 1.03, 8.38], [7.39, 6.33, 8.25], [4.57, 3.6, 7.21], [7.25, 8.03, 5.8], [1.88, 10.28, 1.85], [8.31, 5.41, 5.72], [4.46, 7.31, 5.02], [9.25, 3.04, 1.9], [10.27, 4.61, 3.71], [3.67, 5.09, 10.08], [2.51, 4.54, 2.63], [9.77, 5.62, 8.71], [8.34, 6.74, 2.92], [0.88, 7.73, 7.57], [8.32, 9.71, 3.63], [6.75, 3.63, 9.24], [6.2, 4.14, 4.78], [10.04, 7.71, 4.77], [10.35, 5.55, 1.0], [3.97, 9.97, 3.79], [10.14, 8.49, 1.81]], "W": [[4.62, 9.35, 9.03], [9.46, 9.57, 6.66], [4.7, 9.62, 6.46], [7.19, 9.31, 8.46], [0.08, 3.69, 6.15], [1.94, 5.02, 7.69]]}}, "density": {"method": "The volume that VASP's r²SCAN gave after the learned potential's quench.", "known_error": "Against 31 measured amorphous metals it was 3% high on average, and its root-mean-square error in a change was 9%.", "g_per_cm3": 9.3}}